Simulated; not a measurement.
{"formula": "Sc5Rh4Ga", "space_group": "P4/mmm", "property": "electric field gradients and quadrupole couplings", "method": {"name": "r²SCAN", "program": "dft", "known_error": "In our tests on 74 crystals, 83 quadrupole couplings of various elements lay typically 10% from the measured ones, and within 25% four times in five, though small ones can be far off."}, "notes": ["The gradients are for atoms at rest. Vzz is the tensor's principal value of largest size. A coupling is the size of eQVzz/h, for the isotope's tabulated quadrupole moment Q (Stone, IAEA, INDC(NDS)-0833, 2021). A site's number counts its element's sites in the structure's order."], "values": {"sites": {"Sc1": {"Vzz_1e21_V_per_m2": 0.14, "asymmetry": 0.0, "isotope": "45Sc", "quadrupole_coupling_size_MHz": 0.746, "highest_NQR_line_MHz": 0.16}, "Sc2": {"Vzz_1e21_V_per_m2": -0.16, "asymmetry": 0.0, "isotope": "45Sc", "quadrupole_coupling_size_MHz": 0.829, "highest_NQR_line_MHz": 0.178}, "Sc3": {"Vzz_1e21_V_per_m2": 0.08, "asymmetry": 0.0, "isotope": "45Sc", "quadrupole_coupling_size_MHz": 0.422, "highest_NQR_line_MHz": 0.09}, "Rh1": {"Vzz_1e21_V_per_m2": -1.0, "asymmetry": 0.0}, "Rh2": {"Vzz_1e21_V_per_m2": -0.9, "asymmetry": 0.0}, "Ga": {"Vzz_1e21_V_per_m2": -0.62, "asymmetry": 0.0, "Vzz_axis": "along c", "isotope": "69Ga", "quadrupole_coupling_size_MHz": 2.58, "highest_NQR_line_MHz": 1.29}}}, "structure": {"cell": {"a": 3.227, "c": 16.303}, "sites": [["Sc", "1a", 0, 0, 0], ["Sc", "2g", 0, 0, 0.1963], ["Sc", "2g", 0, 0, 0.392], ["Rh", "2h", 0.5, 0.5, 0.0983], ["Rh", "2h", 0.5, 0.5, 0.2962], ["Ga", "1d", 0.5, 0.5, 0.5]], "relaxed_in": "r²SCAN", "starting_structure": "a calculated one from the Open Quantum Materials Database"}, "ground_state": {"method": "r²SCAN", "program": "dft", "energy_above_hull_meV_per_atom": 9, "magnetic_order": "none"}, "notes_on_the_results": {"notes": ["By Löwdin's projections, Ga's p orbital along the axis of Vzz holds 0.96 electrons, and the two across it 0.84 each on average. These counts move charge from anions to cations, so they compare only between sites with like neighbours, and to about 0.03 electron. In our tests an imbalance of under 0.2 electron followed the gradient poorly.", "At Sc1, Sc2, Sc3, Rh1 and Rh2, a coarser mesh of k-points may change the gradient by up to a quarter, or by 0.04 × 10²¹ V/m² where it is small."]}, "run_times": {"this_property": ["r²SCAN single point with electric field gradients, 2 runs (10 atoms): 10 s (1,176 k-points) and 15 s (2,352 k-points) on 16 vCPUs (AMD EPYC).", "r²SCAN single point (10 atoms, 484 k-points): 26 s on 4 vCPUs (AMD EPYC).", "Together these used 8.4 vCPU-minutes."]}}